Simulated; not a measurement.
{"formula": "BeTe", "space_group": "P6_3mc", "property": "second-order optical susceptibility", "method": {"name": "r²SCAN perturbation theory to third order, for the electrons at low frequency with the ions held", "program": "The DFT code, with our own scripts for the figures over directions", "known_error": "In our tests on 17 crystals with gaps over 1.5 eV in r²SCAN, a main entry was typically 15% from the one measured with infrared light and at worst 3 times it, in NaNO₂, and small entries were far rougher."}, "notes": ["The response has local fields but no excitons, and keeps r²SCAN's own gap, which is about 2.6 eV on its k-mesh, though a mesh can miss the band edges.", "d is half of χ⁽²⁾, in Voigt's notation with x along a and z along c. Symmetry, and Kleinman's at low frequency, gives the entries that aren't listed, and all change sign in the inverted crystal.", "A powder's d is Kurtz and Perry's root mean square over orientations, which ignores phase matching. The largest d is a size, without its sign.", "Miller's ratio is the powder's d over the cube of the mean linear susceptibility.", "The values leave out spin–orbit coupling.", "The remaining notes are on the crystal's structure and ground state.", "The gap in r²SCAN is typically 20 to 30% too narrow, by our tests.", "With spin–orbit coupling a gap in r²SCAN is usually too narrow, so it needn't be nearer the real one than the gap without."], "values": {"powder_d_pm_per_V": 6.07, "largest_d_with_pump_and_harmonic_polarised_alike_pm_per_V": 14.9, "light_polarised_for_that_d": "along c", "d_pm_per_V": {"d33": 14.9, "d31": -2.39}, "refractive_indices_for_light_polarised": {"across c": 2.602, "along c": 2.636}, "miller_ratio_pm_per_V": 0.031}, "measured": ["Measured on BeTe (F-43m): refractive index 2.65 (at 589 nm)."], "structure": {"cell": {"a": 3.987, "c": 6.582}, "sites": [["Be", "2b", "1/3", "2/3", 0], ["Te", "2b", "1/3", "2/3", 0.3736]], "relaxed_in": "r²SCAN", "starting_structure": "a calculated one from the Materials Project"}, "ground_state": {"method": "r²SCAN", "program": "dft", "energy_above_hull_meV_per_atom": 6, "magnetic_order": "none"}, "notes_on_the_results": {"notes": ["The remaining notes are on the crystal's structure and ground state.", "The crystal lies 6 meV per atom above another structure of this formula, one from the Materials Project in space group F-43m."]}, "run_times": {"this_property": ["r²SCAN DFPT Raman tensors and χ⁽²⁾ with their ground state (4 atoms, 48 k-points, 847-point k-mesh for the density and further k-points of its own for the field's response): 43 s on 16 vCPUs (AMD EPYC)."]}}